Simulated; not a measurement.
{"formula": "Sc6Cu2Zn", "space_group": "Immm", "property": "magnetic ground state among collinear orders", "method": {"name": "r²SCAN", "program": "dft", "known_error": "On metals with no moment on V to Ni or in an f shell in our tests, it told rightly whether a magnet has a net moment or is an antiferromagnet in 4 of 7, gave moments to 7 of 18 that have no magnetic order, and made weak magnets' moments several times too large. Its competing phases and elements may have used any of our builds. Put on one zero, their energies agreed within 0.13 meV per atom in nine of ten, but about one magnetic run in fifty ended in another state."}, "values": {"magnetic_order": "none", "kind_of_order_is_decided_in_this_method": true, "net_moment_μB_per_formula_unit": 0.0}, "structure": {"cell": {"a": 8.837, "b": 8.971, "c": 9.187}, "sites": [["Sc", "8l", 0, 0.2148, 0.1758], ["Sc", "8m", 0.2998, 0, 0.2394], ["Sc", "8n", 0.3184, 0.276, 0], ["Cu", "4e", 0.1406, 0, 0], ["Cu", "4i", 0, 0, 0.3715], ["Zn", "2b", 0, 0.5, 0.5], ["Zn", "2d", 0.5, 0, 0.5]], "relaxed_in": "r²SCAN", "starting_structure": "a calculated one from the Alexandria database"}, "ground_state": {"method": "r²SCAN", "program": "dft", "energy_above_hull_meV_per_atom": 40}, "notes_on_the_results": {"notes": ["No lower state came from starting with parallel or opposed spins."]}}